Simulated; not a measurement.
{"formula": "CaCO3", "space_group": "Pnma", "property": "dielectric response", "method": {"name": "r²SCAN perturbation theory, at 0 K", "program": "dft", "known_error": "In our tests against measurements, in r²SCAN, electronic permittivities of main-group and closed-shell compounds were typically 4% too high (65 crystals), and static ones under 20 were 4% off (85, mostly measured at room temperature)."}, "notes": ["The indices and the reflectance, at normal incidence, hold well below the gap and above the vibrations, and the polarisability is by Clausius and Mossotti's relation. A single permittivity is a mean over directions, and the single index and the reflectance follow from the mean electronic permittivity. The principal indices are listed lowest first, and the birefringence is their spread.", "Tensors have x along a and y in the plane of a and b, and a Born tensor is that of the atom at its site's listed position, with a row for each direction of the field. An element's sites are numbered in the structure's order.", "The listed frequencies are harmonic, at Γ and transverse, with each degenerate set given once. Stability away from Γ wasn't calculated.", "The remaining notes are on the crystal's structure and ground state.", "The gap in r²SCAN is typically 20 to 30% too narrow, by our tests."], "structure": {"cell": {"a": 5.694, "b": 4.956, "c": 7.945}, "sites": [["Ca", "4c", 0.2404, 0.25, 0.0848], ["C", "4c", 0.0866, 0.25, 0.7377], ["O", "4c", 0.0972, 0.25, 0.5769], ["O", "8d", 0.0884, 0.0258, 0.8195]], "relaxed_in": "r²SCAN", "starting_structure": "a measured one from the Crystallography Open Database"}, "values": {"static_permittivity": 9.09, "electronic_permittivity": 2.76, "ionic_permittivity": 6.33, "refractive_index": 1.66, "principal_refractive_indices": [1.554, 1.712, 1.713], "birefringence": 0.159, "reflectance_below_the_gap": 0.062, "electronic_polarisability_Å3_per_formula_unit": 4.95, "static_permittivity_tensor": [[6.89, 0, 0], [0, 12.1, 0], [0, 0, 8.28]], "electronic_permittivity_tensor": [[2.42, 0, 0], [0, 2.93, 0], [0, 0, 2.93]], "born_charges_e": [{"site": "Ca", "mean": 2.48, "tensor": [[2.34, 0, 0.04], [0, 2.58, 0], [-0.13, 0, 2.51]]}, {"site": "C", "mean": 2.04, "tensor": [[0.45, 0, -0.02], [0, 2.79, 0], [-0.05, 0, 2.87]]}, {"site": "O1", "mean": -1.48, "tensor": [[-0.93, 0, -0.12], [0, -1.24, 0], [-0.14, 0, -2.28]]}, {"site": "O2", "mean": -1.52, "tensor": [[-0.93, -0.1, 0.06], [-0.13, -2.07, 0.42], [0.08, 0.45, -1.55]]}], "infrared_active_frequencies_cm-1": [96, 147, 168, 190, 206, 210, 214, 255, 266, 297, 300, 696, 709, 715, 847, 901, 1095, 1096, 1456, 1476, 1481], "permittivity_that_each_adds": [1.06, 0.0, 0.01, 0.07, 0.77, 1.35, 1.81, 0.84, 0.02, 0.01, 0.0, 0.0, 0.01, 0.0, 0.04, 0.0, 0.0, 0.0, 0.16, 0.0, 0.16], "other_optical_frequencies_cm-1": [103, 115, 122, 144, 151, 157, 161, 165, 175, 182, 187, 197, 212, 215, 216, 224, 252, 266, 267, 278, 282, 290, 690, 696, 701, 702, 714, 848, 900, 1094, 1098, 1404, 1425, 1473, 1476, 1590], "highest_polar_longitudinal_frequency_cm-1": 1601}, "measured": ["The measured highest Raman-active phonon that isn't an LO mode is 1575 cm⁻¹, by Raman spectroscopy, on an aggregate of natural needles (Martens et al., American Mineralogist, 2004).", "The measured static permittivity is 8.18, at 900 MHz, at room temperature, by matching to immersion liquids, on a powdered mineral (Church et al., Bureau of Mines Report of Investigations 9194, 1988).", "A measured frequency includes anharmonicity, which a harmonic one leaves out, and a mode that the measurement doesn't see can lie higher.", "A static permittivity can change greatly with temperature where a phonon is soft.", "Measured on CaCO3 (R-3c): electronic permittivity 2.17 (along c, infrared reflectance).", "Measured on CaCO3 (calcite, R-3c): electronic permittivity 2.182 (along c, extrapolated from visible refractive index, refractive index dispersion).", "Measured: refractive index 1.633 (aragonite, single crystal, at 589 nm, mean of the principal indices).", "Measured: refractive index 1.633 (aragonite, single crystal, at 589 nm, mean of principal indices).", "Measured: refractive index 1.632 (aragonite, at 589 nm, mean of principal indices).", "Measured: size of the birefringence 0.155 (aragonite, at 589 nm).", "Measured: size of the birefringence 0.155 (aragonite, at 589 nm, biaxial, gamma minus alpha).", "Measured: size of the birefringence 0.156 (aragonite, at 589 nm).", "Measured: static permittivity 8.67 (aragonite, at 1 MHz)."], "ground_state": {"method": "r²SCAN", "program": "dft", "energy_above_hull_meV_per_atom": 0, "magnetic_order": "none"}, "notes_on_the_results": {"notes": ["Of the 6.33 that the ions add to the mean permittivity, 1.81 comes from the vibration at 215 cm⁻¹ (kinetic energy 51% Ca and 44% O), 1.35 from that at 210 cm⁻¹ (59% Ca and 32% O) and 1.06 from that at 96 cm⁻¹ (91% O). The polar vibrations' mean frequency, weighted by what each adds and taken over inverse squares, is 170 cm⁻¹.", "The lowest optical vibration's kinetic energy is 91% O, and the highest one's 71% C and 29% O.", "The structure's symmetry forbids piezoelectricity."]}, "run_times": {"this_property": ["r²SCAN DFPT Γ-point phonons, permittivity and Born charges with their ground state (20 atoms, 54 k-points, further k-points of its own for the field's response): 48 s on 16 vCPUs (Intel Xeon)."]}}